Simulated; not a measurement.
{"formula": "Sc2RhPt", "space_group": "P4/mmm", "property": "plasma frequency and Fermi velocity", "method": {"name": "r²SCAN", "program": "The DFT code and BoltzTraP2 26.3.1", "known_error": "In our tests on 28 metals, its plasma frequencies missed the measured ones by 13% in the median and were mostly too high, most of all in the magnets Fe and FeSn, at 1.7 and 2.6 times the measured."}, "notes": ["BoltzTraP2 interpolated the bands from 1744 irreducible k-points. The sums over the Fermi surface are at 300 K, without spin–orbit coupling. The plasma frequency is Drude's, unscreened. All electrons are taken to have one mean free path λ, which isn't calculated. Correlations that make electrons heavier are left out."], "caution": "The crystal's structure or ground state is in some doubt; see the notes after the results.", "values": {"plasma_frequency_eV": 6.35, "rms_fermi_velocity_1e5_m_per_s": 7.5, "resistivity_times_mean_free_path_1e-16_ohm_m2": 9.52, "lowest_plasma_frequency_eV": 5.62, "highest_plasma_frequency_eV": 6.68, "resistivity_times_mean_free_path_along_best_axis_1e-16_ohm_m2": 8.59, "resistivity_times_mean_free_path_along_worst_axis_1e-16_ohm_m2": 12.2}, "structure": {"cell": {"a": 4.616, "c": 3.219}, "sites": [["Sc", "2e", 0, 0.5, 0.5], ["Rh", "1a", 0, 0, 0], ["Pt", "1c", 0.5, 0.5, 0]], "relaxed_in": "r²SCAN", "starting_structure": "a calculated one from the Alexandria database"}, "ground_state": {"method": "r²SCAN", "program": "dft", "energy_above_hull_meV_per_atom": 20, "magnetic_order": "none"}, "notes_on_the_results": {"notes": ["The plasma frequency is 6.68 eV in the ab plane and 5.62 along c, with a root mean square of 6.35. On their own k-mesh, these sums have 0.47 states per eV and atom at the Fermi level.", "The resistivity times λ is 8.59 × 10⁻¹⁶ Ω m² in the ab plane and 12.2 along c, with a harmonic mean of 9.52.", "The remaining notes are on the crystal's structure and ground state.", "Another structure of this formula, one from Alexandria in space group P4/mmm too but with its atoms arranged differently, lies 5 meV per atom below the crystal."]}, "run_times": {"this_property": ["r²SCAN single point with band energies, 6 runs (4 atoms, 648 k-points): from 6 s (bands at 110 k-points) to 21 s (bands at 320 k-points) on 4 vCPUs, summing to 84 s.", "r²SCAN single point with band energies (4 atoms, 648 k-points, bands at 1,744 k-points): 15 s on 16 vCPUs (Intel Xeon).", "BoltzTraP2, band interpolation and Boltzmann transport, 4 runs (4 atoms, 6 bands): from 13 s (110 irreducible k-points) to 35 s (1,744 irreducible k-points) on 4 vCPUs (AMD EPYC), summing to 75 s.", "Together these used 15 vCPU-minutes."]}}